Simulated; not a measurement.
{"series": "A molecule parts over two of the surface's atoms (the etchant: HF; the surface: hydroxylated tetragonal SrTiO₃(001), SrO-ended, with 3.3 OH that bridge two Sr and 3.3 lattice OH per nm²; the atoms to which its halves are drawn: Sr and OH)", "what_changes": "the proton's relay", "about": "These values are gathered from the members' own records, and the series may have further members that aren't given here. A pair of members is compared in the methods that have both. The methods disagree on it if two put it in opposite orders, each by more than any stated margin, and it's otherwise too close to tell if one is within that margin. Signs are counted likewise. A percentage is null where the mean size is within the margin. Agreement between methods doesn't show that they're right.", "quantities": [{"quantity": "the reaction energy, in eV", "methods_and_checks": ["Plane-wave PAW DFT on slabs in the DFT code, with no zero-point terms. A learned potential proposed the structures, r²SCAN+rVV10 converged them, and any other method is a single point on those. This sort of step hasn't been checked against measurements. Where 17 saddles from the same search were set against experiments, mostly for small molecules on silicon and metals, r²SCAN+rVV10's energy from the gas was off by 0.38 eV on average (70% of their mean size), and too low in 16. RPBE has no dispersion term, so can put a state that dispersion binds, as it does a large adsorbed molecule, far too high. The methods' agreement is therefore also counted without it. A relay comes back unchanged, so it can't change this energy. Any differences here only show which forms of the surface and the product each case's search found."], "members": [{"member": "HF", "note": "Its own record lists a doubt. It's to the lowest product found. The path's own is -0.06 eV in r²SCAN+rVV10.", "r²SCAN+rVV10": -0.8, "HSE06-D3(BJ)": -0.75, "rev-vdW-DF2": -0.75, "RPBE": -0.82, "ωB97M-V": -0.79}, {"member": "H₂O", "note": "Its own record lists a doubt. Its path starts after some of the surface's atoms have changed their bonds, whose barrier wasn't calculated.", "r²SCAN+rVV10": -0.8, "HSE06-D3(BJ)": -0.75, "rev-vdW-DF2": -0.75, "RPBE": -0.82, "ωB97M-V": -0.79}, {"member": "NH₃", "note": "Its own record lists a doubt. Its path starts after some of the surface's atoms have changed their bonds, whose barrier wasn't calculated.", "r²SCAN+rVV10": -0.8, "HSE06-D3(BJ)": -0.75, "rev-vdW-DF2": -0.75, "RPBE": -0.82, "ωB97M-V": -0.78}, {"member": "none", "note": "Its own record lists a doubt. It's to the lowest product found. The path's own is -0.06 eV in r²SCAN+rVV10.", "r²SCAN+rVV10": -0.8, "HSE06-D3(BJ)": -0.75, "rev-vdW-DF2": -0.75, "RPBE": -0.82, "ωB97M-V": -0.79}], "agreement": {"margin": 0.03, "all methods but RPBE": {"on_each_member's_sign": {"agree": 4, "disagree": 0}, "on_each_pair's_order": {"agree": 0, "disagree": 0, "too_close_to_tell": 6}}, "all methods": {"on_each_member's_sign": {"agree": 4, "disagree": 0}, "on_each_pair's_order": {"agree": 0, "disagree": 0, "too_close_to_tell": 6}}, "HSE06-D3(BJ) against r²SCAN+rVV10": {"on_each_member's_sign": {"agree": 4, "disagree": 0}, "on_each_pair's_order": {"agree": 0, "disagree": 0, "too_close_to_tell": 6}, "mean_difference": 0.05, "mean_absolute_difference_as_percent_of_the_mean_size": 6.3, "mean_absolute_difference_in_changes_between_members_as_percent_of_their_mean_size": null}, "rev-vdW-DF2 against r²SCAN+rVV10": {"on_each_member's_sign": {"agree": 4, "disagree": 0}, "on_each_pair's_order": {"agree": 0, "disagree": 0, "too_close_to_tell": 6}, "mean_difference": 0.05, "mean_absolute_difference_as_percent_of_the_mean_size": 6.3, "mean_absolute_difference_in_changes_between_members_as_percent_of_their_mean_size": null}, "ωB97M-V against r²SCAN+rVV10": {"on_each_member's_sign": {"agree": 4, "disagree": 0}, "on_each_pair's_order": {"agree": 0, "disagree": 0, "too_close_to_tell": 6}, "mean_difference": 0.0125, "mean_absolute_difference_as_percent_of_the_mean_size": 1.6, "mean_absolute_difference_in_changes_between_members_as_percent_of_their_mean_size": null}, "RPBE against r²SCAN+rVV10": {"on_each_member's_sign": {"agree": 4, "disagree": 0}, "on_each_pair's_order": {"agree": 0, "disagree": 0, "too_close_to_tell": 6}, "mean_difference": -0.02, "mean_absolute_difference_as_percent_of_the_mean_size": 2.5, "mean_absolute_difference_in_changes_between_members_as_percent_of_their_mean_size": null}}}, {"quantity": "the adsorption energy, in eV", "methods_and_checks": ["Plane-wave PAW DFT on slabs in the DFT code, with no zero-point terms. A learned potential proposed the structures, r²SCAN+rVV10 converged them, and any other method is a single point on those. This sort of step hasn't been checked against measurements. Where 17 saddles from the same search were set against experiments, mostly for small molecules on silicon and metals, r²SCAN+rVV10's energy from the gas was off by 0.38 eV on average (70% of their mean size), and too low in 16. RPBE has no dispersion term, so can put a state that dispersion binds, as it does a large adsorbed molecule, far too high. The methods' agreement is therefore also counted without it."], "members": [{"member": "H₂O", "note": "Its own record lists a doubt. Its path starts with one bond already parted, for which no saddle was located. Its path starts after some of the surface's atoms have changed their bonds, whose barrier wasn't calculated.", "r²SCAN+rVV10": -1.67, "HSE06-D3(BJ)": -1.54, "rev-vdW-DF2": -1.49, "RPBE": -0.85, "ωB97M-V": -1.53}, {"member": "NH₃", "note": "Its own record lists a doubt. Its path starts with one bond already parted, for which no saddle was located. Its path starts after some of the surface's atoms have changed their bonds, whose barrier wasn't calculated.", "r²SCAN+rVV10": -1.57, "HSE06-D3(BJ)": -1.44, "rev-vdW-DF2": -1.4, "RPBE": -0.7, "ωB97M-V": -1.36}], "agreement": {"margin": 0.03, "all methods but RPBE": {"on_each_member's_sign": {"agree": 2, "disagree": 0}, "on_each_pair's_order": {"agree": 1, "disagree": 0}}, "all methods": {"on_each_member's_sign": {"agree": 2, "disagree": 0}, "on_each_pair's_order": {"agree": 1, "disagree": 0}}, "HSE06-D3(BJ) against r²SCAN+rVV10": {"on_each_member's_sign": {"agree": 2, "disagree": 0}, "on_each_pair's_order": {"agree": 1, "disagree": 0}, "mean_difference": 0.13, "mean_absolute_difference_as_percent_of_the_mean_size": 8.0, "mean_absolute_difference_in_changes_between_members_as_percent_of_their_mean_size": 0.0}, "rev-vdW-DF2 against r²SCAN+rVV10": {"on_each_member's_sign": {"agree": 2, "disagree": 0}, "on_each_pair's_order": {"agree": 1, "disagree": 0}, "mean_difference": 0.175, "mean_absolute_difference_as_percent_of_the_mean_size": 10.8, "mean_absolute_difference_in_changes_between_members_as_percent_of_their_mean_size": 10.0}, "ωB97M-V against r²SCAN+rVV10": {"on_each_member's_sign": {"agree": 2, "disagree": 0}, "on_each_pair's_order": {"agree": 1, "disagree": 0}, "mean_difference": 0.175, "mean_absolute_difference_as_percent_of_the_mean_size": 10.8, "mean_absolute_difference_in_changes_between_members_as_percent_of_their_mean_size": 70.0}, "RPBE against r²SCAN+rVV10": {"on_each_member's_sign": {"agree": 2, "disagree": 0}, "on_each_pair's_order": {"agree": 1, "disagree": 0}, "mean_difference": 0.845, "mean_absolute_difference_as_percent_of_the_mean_size": 52.2, "mean_absolute_difference_in_changes_between_members_as_percent_of_their_mean_size": 50.0}}}]}